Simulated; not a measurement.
{"formula": "SrBi2Nb2O9", "space_group": "Cmc2_1", "property": "the optical frequencies, with the atoms that move in each", "method": {"name": "lattice dynamics at Γ, starting from the crystal as relaxed in LDA", "program": "our DFT code", "run_in": "LDA", "as_run": ["Our DFT code calculated the vibrations at Γ by perturbation theory in LDA, for the relaxed crystal."], "in_general": "The harmonic frequencies at the zone centre of the primitive cell are calculated in the ground state's own method and magnetic order, for a metal or an insulator. They leave out the longitudinal shift, anharmonicity and the rest of the zone, so they can't show that a crystal is stable. Against 15 or more crystals' measurements, r²SCAN's and HSE06's highest frequency was typically 2 or 3% off, more if soft. Our DFT code gives the force constants, or VASP the forces on displaced atoms, from which our own scripts take them. The scripts impose the crystal's symmetry and the acoustic sum rule, and find the modes."}, "notes": ["Our DFT code calculated the vibrations at Γ by perturbation theory in LDA, for the relaxed crystal."], "values": {"lowest_optical_vibration_at_Γ_in_cm⁻¹": 49, "highest_vibration_at_Γ_without_the_longitudinal_shift_in_cm⁻¹": 890}, "structure": {"cell": {"a": 24.559, "b": 5.486, "c": 5.482}, "sites": [["Sr", "4a", 0, 0.2479, 0], ["Bi", "8b", 0.1995, 0.2218, 0.0551], ["Nb", "8b", 0.0842, 0.2511, 0.4887], ["O", "4a", 0, 0.3021, 0.462], ["O", "8b", 0.0673, 0.0234, 0.7413], ["O", "8b", 0.0862, 0.4631, 0.1852], ["O", "8b", 0.1582, 0.1793, 0.4624], ["O", "8b", 0.2485, 0.4883, 0.2769]], "relaxed_in": "LDA", "starting_structure": "a calculated one from the Materials Project"}, "notes_on_the_results": {"notes": ["Optical vibrations at Γ in cm⁻¹, each with the element that has the largest share of its kinetic energy: 49 (54% Bi), 51 (48% Bi), 51 (47% Bi), 53 (87% Bi), 75 (82% Bi), 80 (95% Bi), 81 (85% Bi), 86 (90% Bi), 102 (82% Bi), 103 (57% Nb), 106 (62% Nb), 107 (55% O), 128 (60% O), 130 (54% Bi), 132 (52% O), 138 (64% Sr), 141 (82% Sr), 149 (54% Nb), 152 (83% Bi), 153 (48% O), 156 (79% Bi), 158 (65% Sr), 167 (51% Sr), 171 (85% O), 179 (65% O), 181 (40% Nb), 187 (56% Sr), 191 (71% O), 203 (77% O), 206 (67% O), 216 (65% O), 221 (90% O), 228 (80% O), 228 (80% O), 229 (56% O), 244 (84% O), 245 (89% O), 252 (87% O), 260 (96% O), 264 (77% O), 276 (75% O), 277 (94% O), 285 (89% O), 304 (98% O), 309 (96% O), 320 (98% O), 320 (61% O), 328 (94% O), 334 (71% O), 340 (55% Nb), 341 (60% Nb), 353 (62% O), 361 (55% Nb), 362 (81% O), 364 (95% O), 393 (98% O), 419 (99% O), 420 (88% O), 425 (94% O), 430 (88% O), 441 (98% O), 446 (96% O), 450 (99% O), 452 (88% O), 458 (91% O), 483 (98% O), 511 (96% O), 533 (97% O), 570 (98% O), 574 (98% O), 584 (98% O), 590 (98% O), 611 (93% O), 637 (90% O), 644 (89% O), 646 (87% O), 647 (90% O), 742 (97% O), 786 (87% O), 890 (99% O), 890 (100% O). In a polar crystal these are the transverse frequencies.", "Each element's frequency in cm⁻¹, if one of its atoms moved in every primitive cell, all in step, with the other atoms held, as a root mean square over sites and directions: Sr 161, Bi 119, Nb 290 and O 434. The root mean square of all the frequencies at Γ, with the three acoustic ones as zero, is 370 cm⁻¹."]}, "run_times": {"this_calculation": ["Our DFT code, LDA DFPT Γ-point phonons with their ground state (28 atoms, 48 k-points): 1.9 min on 16 vCPUs (Intel Xeon)."]}}